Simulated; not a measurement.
{"formula": "Pr2Cu2O5", "space_group": "Pbam", "property": "magnetic ordering temperature, exchange couplings and magnons", "method": {"name": "r²SCAN linear response, with a classical Monte Carlo", "program": "Our DFT code and UppASD 6.0.2", "known_error": "On insulators it came within a fifth of the measured ordering temperature for 10 of 16 in our first test, but within a quarter for only 3 of 11 in a second, where it gave 0.5 to 5 times the measured one."}, "notes": ["The spins are turned slightly, with all the electrons free to relax, and the energy is mapped on E = −Σ J e·e over pairs of unit vectors, so a positive J favours parallel spins.", "The magnons are from linear spin-wave theory without anisotropy.", "The response is on a k-mesh of 90 points, with 372 empty bands and a smearing of 0.05 eV.", "The response leaves out the U with which the crystal was relaxed.", "The Curie–Weiss temperature is much rougher than an ordering temperature, and can have the wrong sign where couplings compete.", "A coupling's neighbours are the number of such pairs that an atom of its first site has, on average.", "With the same couplings, quantum spins S would have mean-field and Curie–Weiss temperatures (S + 1)/S times as large as these classical ones.", "On Cu, r²SCAN's magnons are probably too high, as Sr₂CuO₂Cl₂'s are by over half.", "The remaining notes are on the crystal's structure and ground state.", "Pr is calculated as trivalent, with its 4f electrons held in the core, so their moment and levels are left out. Its PAW file is pslibrary's, regenerated with an added f projector that was set by agreement with VASP.", "Pr's filled 4f level can really lie above the anions' bands, and narrow the gap greatly.", "In our tests on ten oxides and oxychlorides of divalent Cu, the gap in r²SCAN with a U missed measured ones by 0.4 eV on average, and was from 1.0 too narrow to 0.4 too wide.", "r²SCAN+U can choose the wrong magnetic order, or give one to a crystal that really has none."], "values": {"neel_temperature_without_4f_moments_K": 246, "mean_field_temperature_without_4f_moments_K": 414, "curie_weiss_temperature_without_4f_moments_K": -234, "model_keeps_the_order": true, "magnon_bandwidth_meV": 375, "fastest_magnon_speed_km_per_s": 140, "slowest_magnon_speed_km_per_s": 42, "mean_spins_with_what_they_induce_μB": {"Cu": 0.7}, "chief_couplings": [{"pair": "Cu–Cu", "distance_Å": 2.95, "neighbours": 1, "spins": "opposed", "J_meV": -0.9}, {"pair": "Cu–Cu", "distance_Å": 3.8, "neighbours": 2, "spins": "opposed", "J_meV": -28.3}, {"pair": "Cu–Cu", "distance_Å": 4.01, "neighbours": 1, "spins": "opposed", "J_meV": -20.3}, {"pair": "Cu–Cu", "distance_Å": 4.23, "neighbours": 2, "spins": "parallel", "J_meV": 5.0}, {"pair": "Cu–Cu", "distance_Å": 5.52, "neighbours": 2, "spins": "parallel", "J_meV": 7.1}, {"pair": "Cu–Cu", "distance_Å": 8.59, "neighbours": 2, "spins": "opposed", "J_meV": -2.2}]}, "structure": {"cell": {"a": 5.705, "b": 10.17, "c": 3.8}, "sites": [["Pr", "4g", 0.1527, 0.1487, 0], ["Cu", "4h", 0.1932, 0.4038, 0.5], ["O", "2b", 0, 0, 0.5], ["O", "4g", 0.2237, 0.4, 0], ["O", "4h", 0.0831, 0.706, 0.5]], "relaxed_in": "r²SCAN+U (U = 3 eV on Cu)", "starting_structure": "a calculated one from the Materials Project"}, "ground_state": {"method": "r²SCAN+U", "program": "our DFT code", "energy_above_hull_meV_per_atom": 17, "magnetic_order_without_4f_moments": "antiferromagnetic"}, "notes_on_the_results": {"notes": ["In this calculation it is an insulator. The 4f spins of Pr are left out, since those electrons are held in the core. So these results are for the other spins alone. In the real crystal the 4f spins couple to those, which can change the order, its temperature and its magnons, most where the other spins' own couplings are weak.", "All of one atom's couplings add up to: Cu +107 meV. In such a sum each counts as positive where it favours this order. The model fades them out between 7 and 14 Å, and each sum is of the faded ones, though the chief couplings are given whole. In the model, parallel spins lie 84 meV per spin above this order, with the structure held.", "In the model this order is stable against every small turn, so no spiral, canting or other order lies lower."]}, "run_times": {"this_property": ["Our DFT code, r²SCAN single point (36 atoms, 36 k-points, spin-polarised, light settings): 24 s on 16 vCPUs (AMD EPYC).", "Our DFT code, r²SCAN single point with exchange couplings (36 atoms, 90 k-points, spin-polarised): 35 min on 16 vCPUs (AMD EPYC).", "UppASD, classical Heisenberg Monte Carlo temperature scan with the model's ground state and spin waves (8 spins and 836 couplings per cell, supercells of some thousands of spins): 20 s on 16 vCPUs (Intel Xeon).", "Together these used 9.6 vCPU-hours."]}}